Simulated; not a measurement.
{"formula": "Ca2Pd4SnSi3", "space_group": "P-4m2", "property": "relaxed structure and formation energy", "method": {"name": "r²SCAN", "program": "dft", "known_error": "On alloys and other crystals with few anions or none in our tests, it missed measured formation enthalpies by 0.05 eV per atom and volumes by 1.5% on average. Its competing phases and elements may have used any of our builds. Put on one zero, their energies agreed within 0.13 meV per atom in nine of ten, but about one magnetic run in fifty ended in another state."}, "notes": ["A learned potential took the relaxation's first steps, and DFT finished it. No distortion of lower symmetry was looked for, except any that an order of spins or orbitals brings, so the crystal may be unstable against one.", "The values with spin–orbit coupling rest on a further run, with no atom moved. All the others leave it out.", "The hull is built from a list of measured and predicted phases of these elements, in the same method. Most of those were relaxed by a learned potential and then loosely by DFT, which in a few left the potential's cell as it was.", "In our tests the cohesive energies of 22 transition metals missed by 0.4 eV per atom on average, and a compound carries its elements' errors in proportion.", "The states at the Fermi level are averaged over about 0.1 eV.", "A label such as Pd1 counts that element's sites, in the structure's order.", "Our list of phases has no other structure of this formula, so none was compared.", "r²SCAN puts grey tin, the reference for Sn, about 0.1 eV per atom too far below white tin, the metal (against the real difference in Mehl et al., arXiv:2010.07168). So a metal's formation energy can be about 0.1 eV too high for each Sn atom, as our fit to measured intermetallics also finds, with a wide scatter. That changes its energy above the hull only where elemental Sn is a competing phase."], "values": {"formation_energy_eV_per_atom": -0.731, "energy_above_hull_meV_per_atom": 60, "cohesive_energy_eV_per_atom": 4.51, "band_gap_eV": 0.0, "states_at_fermi_level_per_eV_per_atom": 0.42, "unenhanced_sommerfeld_coefficient_mJ_per_K2_per_mol_of_atoms": 0.98, "density_g_per_cm3": 6.34, "volume_Å3_per_atom": 18.55, "magnetic_order": "none", "formation_energy_with_spin_orbit_eV_per_atom": -0.728, "band_gap_with_spin_orbit_eV": 0.0, "states_at_fermi_level_with_spin_orbit_per_eV_per_atom": 0.42, "dimensions_of_bonding": 3, "is_polar": false, "nearest_neighbours_Å": {"Pd–Si": 2.39, "Pd–Sn": 2.63, "Ca–Pd": 3.19}, "neighbours": {"Ca": "8 Pd (4 at 3.19 and 4 at 3.28 Å), 6 Si (4 at 3.25 and 2 at 3.42 Å) and 2 Sn at 3.42 Å [1 more Si at 3.75 Å]", "Pd1 and Pd2": "4 Si at 2.45 Å, 4 Pd at 2.99 Å and 4 Ca at 3.28 Å", "Pd3": "3 Si (1 at 2.39 and 2 at 2.63 Å), 2 Sn at 2.63 Å and 4 Ca at 3.19 Å", "Sn": "4 Pd at 2.63 Å, 4 Si at 2.99 Å and 4 Ca at 3.42 Å [distorted cuboctahedron]", "Si1": "4 Pd at 2.63 Å, 4 Sn at 2.99 Å and 4 Ca at 3.42 Å [distorted cuboctahedron]", "Si2": "5 Pd (1 at 2.39 and 4 at 2.45 Å) and 4 Ca at 3.25 Å [1 more Ca at 3.75 Å]"}, "shortest_distances_of_other_pairs_Å": {"Si–Si": 3.89}, "lowest_mixture_of_other_formulas": [{"formula": "CaPd2Si2", "space_group": "I4/mmm", "share_of_atoms": 0.583, "formation_energy_eV_per_atom": -0.815, "structure_is_from": "the Materials Project"}, {"formula": "CaPd3Si2", "space_group": "Imm2", "share_of_atoms": 0.2, "formation_energy_eV_per_atom": -0.814, "structure_is_by_analogy": true}, {"formula": "Ca2Pd3Sn5", "space_group": "Cmc2_1", "share_of_atoms": 0.167, "formation_energy_eV_per_atom": -0.661, "structure_is_from": "Alexandria"}, {"formula": "CaPdSn", "space_group": "Pnma", "share_of_atoms": 0.05, "formation_energy_eV_per_atom": -0.843, "structure_is_from": "the Materials Project"}], "energy_above_that_mixture_meV_per_atom": 60}, "structure": {"cell": {"a": 4.226, "c": 10.391}, "sites": [["Ca", "2g", 0, 0.5, 0.2414], ["Pd", "1a", 0, 0, 0], ["Pd", "1b", 0.5, 0.5, 0], ["Pd", "2g", 0, 0.5, 0.6503], ["Sn", "1c", 0.5, 0.5, 0.5], ["Si", "1d", 0, 0, 0.5], ["Si", "2g", 0, 0.5, 0.8805]], "relaxed_in": "r²SCAN", "before_relaxation": {"source": "a calculated one from the Alexandria database", "space_group": "P-4m2", "cell": {"a": 4.247, "c": 10.499}, "sites": [["Ca", "2g", 0, 0.5, 0.2414], ["Pd", "1a", 0, 0, 0], ["Pd", "1b", 0.5, 0.5, 0], ["Pd", "2g", 0, 0.5, 0.652], ["Sn", "1c", 0.5, 0.5, 0.5], ["Si", "1d", 0, 0, 0.5], ["Si", "2g", 0, 0.5, 0.8806]]}}, "notes_on_the_results": {"notes": ["The formation energy is relative to fcc Ca, fcc Pd (ferromagnetic in r²SCAN, unlike the real metal; the moments lower that metal by about 10 meV per Pd atom), grey Sn and diamond Si.", "No lower state came from starting with parallel or opposed spins."]}, "run_times": {"relaxation_and_ground_state": ["The learned potential PET-MAD, first guess at the structure, which DFT may not use (10 atoms): 18 s on 4 vCPUs (AMD EPYC).", "r²SCAN single point, 10 runs (10 atoms): from 11 s (196 k-points, light settings) to 30 s (486 k-points) on 4 vCPUs, summing to 3.4 min.", "r²SCAN single point, 2 runs (20 atoms, spin-polarised, light settings): 13 s (98 k-points) and 19 s (128 k-points) on 16 vCPUs (AMD EPYC).", "r²SCAN relaxation (10 atoms, 196 k-points, 5 steps): 26 s on 4 vCPUs (Intel Xeon).", "r²SCAN relaxation (10 atoms, 486 k-points, 5 steps): 13 s on 16 vCPUs (AMD EPYC).", "r²SCAN single point with band energies (10 atoms, 256 k-points, bands at 126 k-points): 12 s on 16 vCPUs (AMD EPYC).", "r²SCAN single point with density of states (10 atoms, 147 k-points, 1,176-point k-mesh for the density of states): 20 s on 4 vCPUs (AMD EPYC).", "r²SCAN+SOC single point with density of states (10 atoms, 147 k-points, 1,176-point k-mesh for the density of states): 36 s on 16 vCPUs (AMD EPYC).", "Together these used 43 vCPU-minutes."]}}